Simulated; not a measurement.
{"film": "amorphous In–Zn oxide (In:Zn = 1:2)", "defect": "one H in an oxygen vacancy", "series": "Single H atoms in oxygen vacancies in amorphous In–Zn oxide (In:Zn = 1:2), from site to site", "method": "Plane-wave PAW DFT in our DFT code, at the one k-point (¼, ¼, ¼) and at the film's own fixed lattice. r²SCAN found the structures, with the middle of a smooth cutoff at 330 eV in the searches and then at 540 eV. HSE06, DD-PBE0 and HISS are single points at those structures, at 510 eV. DD-PBE0 has 1/ε∞ = 0.249 of exact exchange, by the film's calculated ε∞, and HISS is a double range-separated hybrid. An even number of electrons was relaxed without spin, and then tested for a lower magnetic state in r²SCAN, but in the hybrids only at saddles with a narrow gap. \"HSE06, relaxed\" is no single point, but has each structure converged again in HSE06. At each charge DFT relaxed starting structures about the site, and for a full shell that stayed there a learned potential proposed more. The lowest form at the site was taken, which needn't be the lowest in the cell. Where hops were searched, it then settled, step by step, into any lower minimum that it reaches with its electrons kept, either over less than 0.2 eV or, if that minimum is no hop away, by a way no higher than its lowest hop. Values are for the settled form unless they say otherwise. Only forms with the H on metal were searched, and a hydroxyl beside trapped electrons may lie lower. Further electrons count as the defect's if a metal within 4.2 Å of the H has a good share of them, so their trap may be a new bond beside it. Some starts at −1 moved metals or an O by 1 to 3 Å to make room for one, and how fast such a form arises is unknown. The learned potential followed up only the first round of those starts, and only where that gave a new or lower form. A formation energy has the Fermi level at the conduction edge, counts O from ½O₂ and H from ½H₂ at rest, and has Kumagai and Oba's correction for a charge's images. A level (q/q′) is the Fermi level at which those charges tie. Levels are counted from the same method's conduction edge in the perfect cell, with its atoms at rest, so a negative one is in the gap and a positive one in the band. That edge is at Γ, from a 2×2×2 mesh. Electrons that spread over more than a quarter of the atoms are the band's, and give no value. Atoms' shares and charges, lengths and harmonic wavenumbers are r²SCAN's. A free energy adds the ideal gas and three modes for each atom that comes or goes, and no other change in the film's vibrations or edges. To see whether the glass itself had relaxed, each full shell's form was undone, with any missing O put back in the best of up to 25 holes. A form one hop away wasn't, and may include such a gain. It's the end of one of the lowest few hops, and others may end lower. In, Ga and Zn count as bonded to O within 2.65, 2.35 and 2.5 Å, and to H within 2.45, 2.2 and 2.25. A bond to O is broken or made if it passes that by 0.15 Å on both sides. Coordinates are in Å from the O, the vacant site, the H or the middle of two H.", "film's_making": "The film is modelled by 7 cubic, periodic and stoichiometric cells of 156 atoms, with no surface and no hydrogen of their own. A learned potential cooled each from a melt, at 10 K/ps from 1,900 to 700 K, at no pressure. 1 more of this film's cells was dropped for beginning to crystallise. r²SCAN relaxed the cells to zero pressure, though a cube keeps a shear stress of about 1 GPa, and aged them: it put a vacancy (neutral, and +2) or a proton at each O, or a hydride beside each metal atom, relaxed, undid that and relaxed again, and kept any form that was over 0.04 eV lower with no O–O or metal–metal bond. A wider search can still find lower ones. A sputtered or ALD film isn't made so, and its structure may differ.", "known_errors": "At 34 sites r²SCAN's search was repeated with twice the effort and another seed. Of their 60 forms, 49 kept their energy within 0.05 eV. Seven came out lower, by up to 0.4 eV (about 30% of r²SCAN's gap), and four higher, by up to 0.75. Forms in five compositions were relaxed again in cells eight times as large, in r²SCAN at the lower cutoff and with no new search. Some bare vacancies then gave their electrons to the band, and fell by 0.4 to 1.5 eV (30% of r²SCAN's gap or more), so the small cell can hold forms that a film wouldn't. They were all three neutral ones whose filled level lay within 0.3 eV of the conduction edge, three of 13 from there to 0.7, and seven of nine at +1 within 0.6, but none of 13 deeper forms. With electrons kept at the defect, 39 levels moved by 0.05 eV (root mean square; 4% of that gap), and 81 formation energies by 0.06, but 20 others, in which more than five atoms move over 0.5 Å, by 0.18 (15%). At the same structures, 16 r²SCAN levels differed in VASP by 0.04 eV, and 40 formation energies by 0.07 (root mean squares; 3 and 5% of the gap). From each method's conduction edge, 29 levels lay on average 0.57 eV higher in r²SCAN than in the RPA with G₀W₀'s edge, and 0.40 higher in HSE06 (19 and 14% of G₀W₀'s gap). DD-PBE0's and HISS's differed from the RPA's by 2 and 5% of it (root mean squares), though their gaps are 17% wider. Those tests were made before starts that rearrange the film were added at −1. With about twice the starts, that form's energy then stayed within 0.05 eV at 11 of 16 sites, fell at two, by up to 0.7 eV (about half of r²SCAN's gap), and rose at three, by up to 0.5. In cells eight times as large, 20 forms with two electrons trapped beside one H were relaxed again too. Five of the nine whose filled level lay over r²SCAN's conduction edge or within 0.3 eV of it gave them to the band, but none of 11 deeper ones. With their electrons kept, their levels moved by 0.05 eV (root mean square; 3% of r²SCAN's gap). ", "lab_check": "We found no measured thermodynamic level or formation energy of this defect in an amorphous film, so those and their trends with composition are unchecked. In crystalline ZnO, r²SCAN makes H on an O site a shallow donor, as is observed. Five of hydrogen's harmonic wavenumbers in crystalline ZnO and In₂O₃ were 5.3% from measured ones in r²SCAN (root mean square, with the stretches' anharmonicity taken out), which just misses our bar of 5%. This defect's two were 8% low and 5% high. HSE06's gap of amorphous InGaZnO₄ is 21% under measured ones, and DD-PBE0's and HISS's are 8 to 9% over.", "cell": {"atoms": "In24 Zn48 O84", "side_Å": 12.48, "film's_density_g/cm³": 6.17}, "site": "cell 4, site 102 (Zn5), an O that was chosen at random, apart from its cell's others", "that_O_in_the_perfect_film": {"its_metals_(and_how_many_O_each_has)": "Zn at 1.93 Å (3 O), Zn at 2.07 Å (4 O), Zn at 2.07 Å (4 O), Zn at 2.15 Å (4 O), Zn at 2.16 Å (4 O)", "Bader_charge_e": -1.29, "electron's_potential_energy_over_the_mean_at_O_eV": -0.53, "atoms_within_3.5_Å_xyz": "O 0.00 0.00 0.00; Zn 0.42 -1.87 0.21; Zn 1.96 0.42 0.52; Zn -1.93 -0.32 -0.68; Zn 0.00 1.75 -1.25; Zn -0.53 -0.04 2.09; O 1.42 -0.39 2.27; O 1.41 1.07 -2.34; O -1.33 -0.65 -2.56; O -2.74 1.18 0.20; O 0.27 3.12 0.17; O -1.26 -1.83 2.22; O 2.24 -2.47 0.10; O -1.16 1.68 2.66; In 0.68 -0.85 -3.22; O -2.60 -2.16 -0.48"}, "cell's_gap_eV": {"r²SCAN": 0.91, "HSE06": 2.02, "DD-PBE0": 2.7, "HISS": 2.91, "HSE06, relaxed": 2.09}, "calculated_static_permittivity_in_the_correction": 14.1, "charges": [{"charge": "+1", "starting_structures": "28", "hydrogen_is": "H on metal", "hydrogen": [{"nearest_O_Å": 2.5, "its_metals": "Zn at 1.66 Å (4 O), Zn at 1.67 Å (3 O)", "Bader_charge_e": -0.44}], "from_the_chosen_site_Å": 0.54, "film's_change": {"furthest_move": "Zn by 0.89 Å", "move_over_0.5_Å": "3 Zn and 1 O", "bonds_broken": "3 Zn–O", "bonds_made": "5 Zn–O"}, "H's_wavenumbers_cm⁻¹": [1631, 1017, 571], "formation_energy_eV": {"HSE06": 2.51, "DD-PBE0": 2.82, "HISS": 3.05, "HSE06, relaxed": 2.54}, "of_which_the_images'_correction_in_r²SCAN_eV": 0.05, "to_add_for_a_free_energy_eV": {"for its O, against 0.2 bar of O₂": {"100 °C": -0.38}, "for its H, against 0.05 bar of H₂": {"100 °C": 0.31}, "note": "Those two gases can't be in equilibrium together. In H₂, water sets a far lower potential for O, which wasn't calculated."}}, {"charge": "0", "starting_structures": "3, of which 3 gave electrons to the conduction band", "no_form": "r²SCAN found none here, and the hybrids weren't tried."}, {"charge": "−1", "starting_structures": "63, of which 53 gave electrons to the conduction band, 3 went to another place or bonding and 2 trapped their charge elsewhere in the film", "hydrogen_is": "H on metal", "hydrogen": [{"nearest_O_Å": 2.476, "its_metals": "Zn at 1.63 Å (3 O), Zn at 1.70 Å (3 O)", "Bader_charge_e": -0.45}], "trapped_electrons": {"of_the_highest_filled_level": "Zn with 2 O has 18% (and gains 0.57 e), Zn with 3 O has 11% (and gains 0.33 e)", "closest_of_those_metals": "Zn–Zn at 2.46 Å, against 2.95 in the perfect film"}, "from_the_chosen_site_Å": 0.97, "film's_change": {"furthest_move": "Zn by 0.38 Å"}, "atoms_within_3.5_Å_xyz": "H 0.00 0.00 0.00; Zn 1.53 -0.31 0.47; Zn -0.23 1.06 -1.31; O -0.11 2.47 0.11; Zn -0.94 -1.07 2.05; Zn -2.01 -1.40 -0.57; O 1.01 -1.21 2.17; O 1.03 0.24 -2.49; Zn -0.04 -2.78 -0.07; O -2.97 0.17 0.10; In -1.96 2.01 0.99; O -1.52 0.70 2.57; O 2.47 1.05 1.55; O -1.78 1.63 -2.29; O 3.21 -0.74 -0.47; Zn 1.44 2.74 1.36; O -1.74 -1.52 -2.61", "H's_wavenumbers_cm⁻¹": [1539, 1021, 571], "trapped_electrons'_Kohn–Sham_level_eV": {"r²SCAN": 0.52, "HSE06": 0.2, "DD-PBE0": -0.39, "HISS": -0.08, "HSE06, relaxed": -0.07}, "formation_energy_eV": {"r²SCAN": 5.27, "HSE06": 5.07, "DD-PBE0": 4.8, "HISS": 5.21, "HSE06, relaxed": 5.01}, "of_which_the_images'_correction_in_r²SCAN_eV": 0.07, "to_add_for_a_free_energy_eV": {"for its O, against 0.2 bar of O₂": {"100 °C": -0.38}, "for its H, against 0.05 bar of H₂": {"100 °C": 0.31}, "note": "Those two gases can't be in equilibrium together. In H₂, water sets a far lower potential for O, which wasn't calculated."}}], "level_(+1/−1)_from_the_conduction_edge_eV": {"r²SCAN": 1.39, "HSE06": 1.28, "DD-PBE0": 0.99, "HISS": 1.08, "HSE06, relaxed": 1.23}, "stable_charge_at_the_conduction_edge,_before_any_hop": {"r²SCAN": "+1", "HSE06": "+1", "DD-PBE0": "+1", "HISS": "+1", "HSE06, relaxed": "+1"}, "those_methods_agree_on_it": true, "formation_energy_of_this_site's_vacancy_with_no_H,_before_any_settling_elsewhere,_by_charge_eV": {"0": {"r²SCAN": 3.45, "HSE06": 3.29, "DD-PBE0": 3.31, "HISS": 3.73, "HSE06, relaxed": 3.3}}, "energy_of_filling_it_from_H₂,_for_each_H,_with_electrons_at_the_conduction_edge_eV": {"from charge 0 to +1": {"r²SCAN": -0.97, "HSE06": -0.78, "DD-PBE0": -0.49, "HISS": -0.69, "HSE06, relaxed": -0.75}}, "notes": ["At charge −1, in r²SCAN, HSE06, HISS and relaxed HSE06, the highest filled level lies over the conduction edge or within 0.3 eV of it, so in a larger cell the band may take its electrons."], "note_on_the_runs": "A run of rough relaxations has up to four, with the time of all and the steps of the longest.", "run_times": ["rough r²SCAN relaxations of a search, in our DFT code, 38 runs (156 atoms): 82 to 1,535 s each on 4 vCPUs (AMD EPYC, Intel Xeon).", "relaxations with a learned potential, and not DFT (156 atoms): 7 s on one shared H100.", "r²SCAN relaxation and single point, in our DFT code, 3 runs (156 atoms): 394 to 517 s each on 8 vCPUs (AMD EPYC, Intel Xeon).", "single points in HSE06, DD-PBE0, HISS, with the search for lower states, in our DFT code, 2 runs (156 atoms): 47 to 50 s each on one H100.", "HSE06 relaxation and single point, in our DFT code, 2 runs (156 atoms): 27 to 28 s each on one H100.", "r²SCAN force constants by finite differences, in our DFT code, 3 runs (156 atoms): 144 to 207 s each on 8 vCPUs (AMD EPYC).", "the molecule O₂ in each method, in our DFT code (2 atoms): 65 s on one H200.", "the molecule H₂ in each method, in our DFT code (2 atoms): 80 s on one H200.", "rough r²SCAN relaxations of a search, in our DFT code (156 atoms): 7 s on one H200.", "r²SCAN relaxation and single point, in our DFT code (156 atoms): 18 s on one H200.", "single points in HSE06, DD-PBE0, HISS, with the search for lower states, in our DFT code (156 atoms): 35 s on one H200.", "HSE06 relaxation and single point, in our DFT code (156 atoms): 27 s on one H200.", "single points in r²SCAN, HSE06, DD-PBE0, HISS, with the search for lower states, in our DFT code (156 atoms): 111 s on one H200.", "single points in HSE06, with the search for lower states, in our DFT code (156 atoms): 34 s on one H200."]}